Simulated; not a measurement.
{"formula": "Rb2O2H2SeCl4", "space_group": "Cmc2_1", "property": "electronic permittivity and Born charges", "method": {"name": "HSE06 perturbation theory, with the ions held, on the structure from r²SCAN", "program": "dft", "known_error": "In our tests of HSE06 on 19 crystals without moments, the electronic permittivity was typically 2% from the measured one, and at worst 35% too low, but no tested crystal was molecular or hydrogen-bonded."}, "notes": ["The indices and the reflectance, at normal incidence, hold well below the gap and above the vibrations, and the polarisability is by Clausius and Mossotti's relation. A single permittivity is a mean over directions, and the single index and the reflectance follow from the mean electronic permittivity. The principal indices are listed lowest first, and the birefringence is their spread.", "Tensors have x along a and y in the plane of a and b, and a Born tensor is that of the atom at its site's listed position, with a row for each direction of the field. An element's sites are numbered in the structure's order.", "The structure's stability wasn't tested in HSE06.", "The remaining notes are on the crystal's structure and ground state.", "The gap in r²SCAN is typically 20 to 30% too narrow, by our tests."], "structure": {"cell": {"a": 10.445, "b": 9.981, "c": 9.229}, "sites": [["Rb", "8b", 0.2141, 0.2411, 0], ["O", "4a", 0, 0.04, 0.9975], ["O", "4a", 0, 0.4546, 0.9498], ["H", "4a", 0, 0.0035, 0.4041], ["H", "4a", 0, 0.0331, 0.5663], ["Se", "4a", 0, 0.4876, 0.7785], ["Cl", "4a", 0, 0.2421, 0.7017], ["Cl", "4a", 0, 0.2654, 0.2897], ["Cl", "8b", 0.2376, 0.4955, 0.7492]], "relaxed_in": "r²SCAN", "starting_structure": "a measured one from the Crystallography Open Database"}, "values": {"electronic_permittivity": 2.95, "refractive_index": 1.72, "principal_refractive_indices": [1.57, 1.781, 1.791], "birefringence": 0.221, "reflectance_below_the_gap": 0.07, "electronic_polarisability_Å3_per_formula_unit": 22.6, "electronic_permittivity_tensor": [[3.17, 0, 0], [0, 3.21, 0], [0, 0, 2.46]], "born_charges_e": [{"site": "Rb", "mean": 1.24, "tensor": [[1.22, -0.37, 0.03], [-0.31, 1.22, 0.04], [0.06, -0.05, 1.27]]}, {"site": "O1", "mean": -1.06, "tensor": [[-1.23, 0, 0], [0, -1.09, 0.14], [0, 0.12, -0.86]]}, {"site": "O2", "mean": -1.14, "tensor": [[-0.76, 0, 0], [0, -0.81, 0.24], [0, 0.23, -1.86]]}, {"site": "H1", "mean": 0.54, "tensor": [[0.65, 0, 0], [0, 0.6, 0.09], [0, 0.01, 0.36]]}, {"site": "H2", "mean": 0.6, "tensor": [[0.56, 0, 0], [0, 0.75, 0.19], [0, 0.17, 0.5]]}, {"site": "Se", "mean": 3.66, "tensor": [[4.45, 0, 0], [0, 4.36, 0.31], [0, 0.38, 2.19]]}, {"site": "Cl1", "mean": -1.35, "tensor": [[-0.76, 0, 0], [0, -2.44, -0.45], [0, -0.55, -0.85]]}, {"site": "Cl2", "mean": -1.24, "tensor": [[-0.63, 0, 0], [0, -2.45, 0.17], [0, 0.19, -0.65]]}, {"site": "Cl3", "mean": -1.24, "tensor": [[-2.37, -0.02, 0.1], [-0.04, -0.68, 0.03], [0.15, 0, -0.68]]}]}, "ground_state": {"method": "r²SCAN", "program": "dft", "energy_above_hull_meV_per_atom": 0, "magnetic_order": "none"}, "run_times": {"this_property": ["HSE06 single point (22 atoms, 8 k-points): 32 s on 16 vCPUs (Intel Xeon).", "HSE06 DFPT permittivity and Born charges with their ground state (22 atoms, 8 k-points, further k-points of its own for the field's response): 3.4 min on 16 vCPUs (Intel Xeon).", "Together these used 63 vCPU-minutes."]}}